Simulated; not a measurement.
{"formula": "Sn3PS4Cl3", "space_group": "R3", "property": "relaxed structure and formation energy", "method": {"name": "r²SCAN+rVV10", "program": "dft", "known_error": "On crystals of molecules or chains in our tests, it missed measured formation enthalpies by 0.07 eV per atom and volumes by 3% on average. Its competing phases and elements may have used any of our builds. Put on one zero, their energies agreed within 0.13 meV per atom in nine of ten, but about one magnetic run in fifty ended in another state."}, "notes": ["The values with spin–orbit coupling rest on a further run, with no atom moved. All the others leave it out.", "The hull is built from a list of measured and predicted phases of these elements, in the same method. Most of those were relaxed by a learned potential and then loosely by DFT, which in a few left the potential's cell as it was.", "A label such as S1 counts that element's sites, in the structure's order.", "Our list of phases has no other structure of this formula, so none was compared.", "The gap in r²SCAN+rVV10 is typically 20 to 30% too narrow, by our tests."], "caution": "Some of these results are doubtful; see the notes after them.", "values": {"formation_energy_eV_per_atom": -0.675, "energy_above_hull_meV_per_atom": 89, "cohesive_energy_eV_per_atom": 3.42, "band_gap_eV": 2.6, "gap_is_direct": false, "least_direct_gap_eV": 2.88, "density_g_per_cm3": 3.17, "volume_Å3_per_atom": 29.63, "magnetic_order": "none", "formation_energy_with_spin_orbit_eV_per_atom": -0.668, "band_gap_with_spin_orbit_eV": 2.52, "least_direct_gap_with_spin_orbit_eV": 2.79, "dimensions_of_bonding": 1, "is_polar": true, "nearest_neighbours_Å": {"P–S": 2.03, "Sn–Cl": 2.5}, "neighbours": {"Sn": "2 Cl at 2.50 and 3.01 Å and 3 S (1 at 2.70, 1 at 2.76 and 1 at 3.16 Å)", "P": "4 S (3 at 2.03 and 1 at 2.13 Å)", "S1": "1 P at 2.13 Å and 3 Sn at 2.76 Å", "S2": "1 P at 2.03 Å and 2 Sn at 2.70 and 3.16 Å", "Cl": "2 Sn at 2.50 and 3.01 Å (132° apart)"}, "lowest_mixture_of_other_formulas": [{"formula": "Sn2P2S6", "space_group": "Pc", "share_of_atoms": 0.455, "formation_energy_eV_per_atom": -0.429, "structure_is_from": "the Materials Project"}, {"formula": "SnCl2", "space_group": "Pnma", "share_of_atoms": 0.409, "formation_energy_eV_per_atom": -1.218, "structure_is_from": "the Materials Project"}, {"formula": "SnS2", "space_group": "P-3m1", "share_of_atoms": 0.136, "formation_energy_eV_per_atom": -0.521, "structure_is_from": "the Materials Project"}], "energy_above_that_mixture_meV_per_atom": 89}, "structure": {"cell": {"a": 14.283, "c": 5.535}, "sites": [["Sn", "9b", 0.1066, 0.8863, 0], ["P", "3a", 0, 0, 0.4646], ["S", "3a", 0, 0, 0.0801], ["S", "9b", 0.0437, 0.155, 0.5438], ["Cl", "9b", 0.1502, 0.7509, 0.65]], "relaxed_in": "r²SCAN+rVV10", "before_relaxation": {"source": "a calculated one, made by putting other elements into a structure from the Materials Project or the Crystallography Open Database and relaxing it with the learned potential PET-OMat", "space_group": "R3", "cell": {"a": 15.151, "c": 5.65}, "sites": [["Sn", "9b", 0.084, 0.875, 0], ["P", "3a", 0, 0, 0.461], ["S", "3a", 0, 0, 0.081], ["S", "9b", 0.0727, 0.152, 0.5367], ["Cl", "9b", 0.161, 0.7651, 0.6678]]}}, "notes_on_the_results": {"notes": ["DFT reaches this structure both by itself and after a learned potential has taken the relaxation's first steps. No distortion of lower symmetry was looked for, except any that an order of spins or orbitals brings, so the crystal may be unstable against one.", "The crystal's relaxation moved far from the starting structure.", "Through its 3 S and 2 Cl, Sn shares an edge with 1 P, and corners with 6 Sn (Sn–S/Cl–Sn 117 to 141°) and 1 P. Through its 4 S, P shares edges with 3 Sn, and corners with 3 Sn.", "The strongest bonds, judged by their lengths, form chains, and the shortest contact between those is Sn–Cl at 3.01 Å.", "The formation energy is relative to grey Sn, black P (measured enthalpies usually start from red P or else from white P, which lies higher), orthorhombic S₈ and Cl₂ molecules.", "No moments survive from a start with parallel spins.", "The band gap is indirect, from the zone-boundary point k = (0.5, 0, 0.5) to a point near k = (0.09, 0.43, 0.31). The least direct gap lies at a point near k = (0.29, 0.34, 0.4). Here k is in the reciprocal axes of the conventional cell."]}, "run_times": {"relaxation_and_ground_state": ["r²SCAN+rVV10 single point, 3 runs (11 atoms): from 8 s (28 k-points) to 31 s (32 k-points, spin-polarised) on 4 vCPUs, summing to 50 s.", "r²SCAN+rVV10 relaxation, 4 runs (11 atoms): from 10 s (28 k-points, 2 steps) to 54 s (32 k-points, 11 steps) on 4 vCPUs, summing to 2.5 min.", "r²SCAN+rVV10 single point with band energies, 3 runs (11 atoms, 32 k-points): from 25 s (bands at 38 k-points) to 32 s (bands at 58 k-points) on 4 vCPUs (Intel Xeon), summing to 86 s.", "r²SCAN+rVV10+SOC single point with band energies (11 atoms, 28 k-points, bands at 11 k-points): 34 s on 4 vCPUs (Intel Xeon 6975P-C).", "Together these used 21 vCPU-minutes."]}}